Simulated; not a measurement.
{"formula": "CsMgAsO4·6H2O", "space_group": "F-43m", "property": "Raman spectrum", "method": {"name": "harmonic modes at Γ, from force constants, Born charges and Raman tensors by perturbation theory in r²SCAN, with Placzek's formula for a powder's areas at 532 nm and 300 K, off resonance", "program": "The DFT code, with our own scripts for the modes, their symmetries and their areas", "known_error": "In our tests on 40 insulators, half of 110 measured Raman lines were met within 1.4%, and nine in ten within 7%; none of those crystals had an imaginary mode at Γ."}, "notes": ["Strongest means of largest area. Widths aren't calculated, and a narrow line may stand taller.", "Only a few kinds of bond are examined in naming a mode's motion, so it may also stretch others.", "Polar modes are given at their transverse frequencies, with only the Raman area that is scattered within about 15 cm⁻¹ of those. Their longitudinal and oblique waves scatter at other frequencies, and are left out of the lines, the total and the shares.", "Stability away from Γ wasn't calculated.", "The remaining notes are on the crystal's structure and ground state.", "The gap in r²SCAN is typically 20 to 30% too narrow, by our tests."], "caution": "Some of these results are doubtful; see the notes after them.", "structure": {"cell": {"a": 10.169}, "sites": [["Cs", "4a", 0, 0, 0], ["Mg", "4c", 0.25, 0.25, 0.25], ["H", "48h", 0.1938, 0.1938, 0.5102], ["As", "4b", 0.5, 0.5, 0.5], ["O", "16e", 0.5961, 0.5961, 0.5961], ["O", "24g", 0.0462, 0.25, 0.25]], "relaxed_in": "r²SCAN", "starting_structure": "a measured one from the Crystallography Open Database"}, "values": {"lines_allowed_by_symmetry": 21, "strongest_line_cm-1": null, "strongest_line_percent_of_area": null, "strongest_line_efficiency_1e-9_per_cm_per_sr": null, "total_efficiency_1e-9_per_cm_per_sr": null, "lines": [{"frequency_cm-1": 20, "symmetry": "T2", "area_percent_of_strongest": null, "kinetic_energy_and_motion": "Cs 66%, O 22%"}, {"frequency_cm-1": 118, "symmetry": "T2", "area_percent_of_strongest": null, "kinetic_energy_and_motion": "O 67%, As 24%"}, {"frequency_cm-1": 207, "symmetry": "T2", "area_percent_of_strongest": null, "kinetic_energy_and_motion": "O 60%, Mg 29%; shifts H₂O groups"}, {"frequency_cm-1": 260, "symmetry": "E", "area_percent_of_strongest": null, "kinetic_energy_and_motion": "O 92%; shifts H₂O groups"}, {"frequency_cm-1": 314, "symmetry": "T2", "area_percent_of_strongest": null, "kinetic_energy_and_motion": "O 88%; shifts H₂O groups"}, {"frequency_cm-1": 380, "symmetry": "T2", "area_percent_of_strongest": null, "kinetic_energy_and_motion": "O 54%, Mg 28%, As 16%; bends AsO₄ groups"}, {"frequency_cm-1": 391, "symmetry": "A1", "area_percent_of_strongest": null, "kinetic_energy_and_motion": "O 91%; shifts H₂O groups"}, {"frequency_cm-1": 424, "symmetry": "E", "area_percent_of_strongest": null, "kinetic_energy_and_motion": "O 95%; bends AsO₄ groups"}, {"frequency_cm-1": 470, "symmetry": "T2", "area_percent_of_strongest": null, "kinetic_energy_and_motion": "O 64%, Mg 27%; stretches Mg–O"}, {"frequency_cm-1": 782, "symmetry": "T2", "area_percent_of_strongest": null, "kinetic_energy_and_motion": "O 74%, As 22%; stretches As–O antisymmetrically"}, {"frequency_cm-1": 804, "symmetry": "A1", "area_percent_of_strongest": null, "kinetic_energy_and_motion": "O 100%; stretches As–O symmetrically"}, {"frequency_cm-1": 839, "symmetry": "T2", "area_percent_of_strongest": null, "kinetic_energy_and_motion": "H 96%; turns H₂O groups"}, {"frequency_cm-1": 901, "symmetry": "E", "area_percent_of_strongest": null, "kinetic_energy_and_motion": "H 97%; turns H₂O groups"}, {"frequency_cm-1": 929, "symmetry": "T2", "area_percent_of_strongest": null, "kinetic_energy_and_motion": "H 91%; turns H₂O groups"}, {"frequency_cm-1": 1667, "symmetry": "E", "area_percent_of_strongest": null, "kinetic_energy_and_motion": "H 94%; bends H₂O groups"}, {"frequency_cm-1": 1687, "symmetry": "T2", "area_percent_of_strongest": null, "kinetic_energy_and_motion": "H 94%; bends H₂O groups"}, {"frequency_cm-1": 1741, "symmetry": "A1", "area_percent_of_strongest": null, "kinetic_energy_and_motion": "H 95%; bends H₂O groups"}, {"frequency_cm-1": 3132, "symmetry": "E", "area_percent_of_strongest": null, "kinetic_energy_and_motion": "H 96%; stretches O–H symmetrically"}, {"frequency_cm-1": 3136, "symmetry": "T2", "area_percent_of_strongest": null, "kinetic_energy_and_motion": "H 94%; stretches O–H"}, {"frequency_cm-1": 3216, "symmetry": "T2", "area_percent_of_strongest": null, "kinetic_energy_and_motion": "H 93%; stretches O–H"}, {"frequency_cm-1": 3307, "symmetry": "A1", "area_percent_of_strongest": null, "kinetic_energy_and_motion": "H 96%; stretches O–H symmetrically"}], "optical_modes_by_where_symmetry_allows_them": {"Raman": "4A1 + 5E", "Raman and infrared": "12T2", "neither Raman nor infrared": "A2 + 7T1"}, "mean_electronic_permittivity": 2.3}, "ground_state": {"method": "r²SCAN", "program": "dft", "energy_above_hull_meV_per_atom": 0, "magnetic_order": "none"}, "notes_on_the_results": {"notes": ["Its lines under 50 cm⁻¹ aren't counted among the strongest, in the shares or in the efficiencies. They lie close to the laser's own line, and their areas go nearly as the inverse square of an unsure frequency. As calculated, and in percent of the strongest line above 50 cm⁻¹, the area is 18 at 20 cm⁻¹.", "By the unsettled areas, the line of largest area above 50 cm⁻¹, at 3136 cm⁻¹ and of symmetry T2, has an efficiency of 93.3 × 10⁻⁹ per cm and steradian, and 33% of the area of all the transverse lines above 50 cm⁻¹. Together, they have 281 × 10⁻⁹ per cm and steradian.", "The line at 3307 cm⁻¹ is 90% as strong as the strongest, so a small error could make them change places.", "No strongest line or area counts as a value, since the structure is unstable as calculated.", "For the three strongest lines above 50 cm⁻¹ by the unsettled areas, the sites with at least 15% of the kinetic energy are: H (94%) in the T2 line at 3136 cm⁻¹; H (96%) in the A1 line at 3307 cm⁻¹; O1 (100%) in the A1 line at 804 cm⁻¹. An element's sites are numbered in the structure's order.", "An imaginary frequency means that in r²SCAN the crystal would distort along that vibration. Moving the atoms along the vibration at 43i cm⁻¹ would lower the space group to I-4, R3 or Cm, or further, depending on how its components are combined.", "The polar mode at 20 cm⁻¹ is so soft that a small error in the forces would move it far.", "An imaginary mode, T1 at 43i cm⁻¹, isn't Raman-active, and so isn't among the lines."]}, "run_times": {"this_property": ["r²SCAN DFPT Γ-point phonons, permittivity and Born charges with their ground state (25 atoms, 4×4×4 k-mesh, further k-points of its own for the field's response): 42 s on 16 vCPUs (Intel Xeon).", "r²SCAN DFPT Raman tensors and χ⁽²⁾ with their ground state (25 atoms, 3×3×3 k-mesh, further k-points of its own for the field's response): 20 s on 16 vCPUs (AMD EPYC).", "Together these used 17 vCPU-minutes."]}}